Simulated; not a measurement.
{"formula": "Ga2O3", "crystal": "β-Ga2O3", "space_group": "C2/m", "property": "how much a point defect lowers the lattice thermal conductivity", "of": {"defect": "As on O's site", "site": "4i (0.4963, 0, 0.7561)", "charge": 1, "unpaired_electrons": 0, "guest's_distance_from_that_site_in_r²SCAN_Å": 0.45, "masses_amu": {"As": 74.9, "O": 16.0}, "1e20_per_cm3_as_percent_of_the_atoms": 0.11}, "series": ["Defects on O's site in β-Ga2O3, at a charge of +1, as scatterers of heat", "As on O's site in β-Ga2O3, at each charge, as a scatterer of heat", "As on O's site in different crystals, at a charge of +1, as a scatterer of heat"], "method": {"programs": "VASP 6.6.1 for the forces, phono3py 4.13 for three-phonon scattering and the Boltzmann equation, FourPhonon 1.3 for four-phonon scattering, and our own scripts for the sum over the three lowest branches, isotope scattering (by Tamura's formula), relaxations, force constants and T-matrix", "steps": ["The defect's spin and starting structure were taken from a separate search of ours in VASP, among several structures. By that search's energies in r²SCAN, set against HSE06's band edges, this is its stable charge for Fermi levels from 2.08 to 3.16 eV above the valence-band top, in a gap of 4.2 eV.", "It was relaxed in r²SCAN in supercells of 90 and 160 sites, and from r²SCAN's structure in HSE06 and in PBEsol in 90, each at that method's own lattice constants, in a uniform background charge. Its distances and stretching constants are given for the large supercell in r²SCAN, and for the small one in the other two.", "In each of those, force constants were calculated for the guest and its first neighbours, and for any far-moved or spin-bearing atoms and their neighbours, by moves of ±0.02 Å, with symmetry used for equivalent atoms. In r²SCAN's small supercell that was done for the nearest 20 atoms, out to about the second neighbours, and every method takes the outer ones' part from there. HSE06 and PBEsol take the change from the small supercell to the large one from r²SCAN. Further out, to about 9 Å, the change in the force constants comes from the defect's strain and the pure crystal's third-order constants.", "Each phonon's rate of scattering is the T-matrix's, which holds to all orders for one defect in an endless crystal (after Mingo and others, 2010). It's averaged over the defect's orientations, multiplied by the concentration, and added to the phonon's other rates. A rate that is given for a frequency is a weighted mean over the phonons within about 12% of it, each scaled to it as the fourth power (or within about 20% and as the square, for the pure crystal's). So near a sharp resonance it can be far from the rate at that very frequency. Mass and bonds interfere, so their separate parts don't add up to the whole. A resonance here is a frequency at which one scattering channel's phase shift rises through an odd multiple of π/2, where that channel scatters as strongly as it can. It may be sharp or very broad, and is counted only if the shift goes on by at least 0.1π before it falls back. The shifts are found with the crystal's spectrum smoothed over about 0.2% of its highest frequency, so a resonance that needs a sharper feature of that spectrum, such as a flat band's edge, isn't counted. In 200 tests on coarser grids of frequencies and wavevectors, 96% gave the same result within 3%. In the others the lowest resonance moved by up to 60%, or was found on only one grid.", "The pure crystal was relaxed in each method, at 0 K and with no thermal expansion. HSE06's was relaxed in r²SCAN with the hybrid's change in the forces and stress added, as found in a supercell of 90 atoms.", "Its harmonic force constants come from moving each atom by ±0.02 Å, in r²SCAN in a supercell of 160 atoms. HSE06's and PBEsol's are those, plus the method's own difference from r²SCAN in 90 atoms. Each supercell has one k-point, away from Γ, and a cutoff of 420 eV. The dipoles' long-range part has VASP's Born charges in PBEsol, and the electronic permittivity in r²SCAN from our DFT code. It's multiplied by 1.05 in HSE06 and 0.91 in PBEsol, as fitted to their distant force constants.", "Its third- and fourth-order constants were fitted to the forces in small, randomly shaken supercells, in r²SCAN and in PBEsol. HSE06 has no fit of its own. It takes r²SCAN's, with the third order multiplied by 0.99, the ratio of the two methods' cubic forces in one shaken supercell.", "The conductivity is the lattice's alone, with three-phonon, four-phonon and natural isotope scattering, and is a mean over directions unless one is named. Relaxation times were summed over a mesh of 2,990 wavevectors, except in the three lowest branches, which our own script summed over 6,000 distinct ones that crowd towards Γ. There the three- and four-phonon rates are interpolated, with the three-phonon ones near Γ calculated on meshes two and four times as fine. For longer waves than were calculated, both are taken to fall as the square of the frequency. What the full solution of the Boltzmann equation adds to the relaxation times' result was taken from a mesh of 126 wavevectors, and the tunnelling between branches was added."], "known_error": "This method missed our pass mark against measurements at 300 K. For 11 impurities that give few free carriers, r²SCAN's added thermal resistivity is typically off by a factor of 1.6, either way, where the mark was 1.5. The worst three are off by 2.5 to 3, and the conductivity itself typically by 22%. Of 21 pairs of their samples that differ clearly, 15 are in the right order. A twelfth impurity gave no result. No oxide is in that check. It's much worse for dopants that give free carriers. For five in Si, 3C-SiC and GaN, the measured added resistivity is typically four times r²SCAN's, and can be far more, probably because the carriers' own scattering is left out. So these values aren't those of a crystal with that many free carriers. The change in the force constants is cut off beyond the nearest atoms, in every method alike. Against r²SCAN's own forces for a frozen sound wave, on ten dopants, that put the bonds' part of the scattering off by about 10% in the middle of the acoustic band, and by a typical factor of 1.5 (2.7 at worst) at the lowest frequencies tested, either way. Against published calculations of 12 defects, r²SCAN's added resistivity is within 40% for nine. For three shallow dopants it's about two to four times smaller than theirs, which we haven't explained."}, "results": {"r²SCAN": {"mean_conductivity_at_300_K_without_free_carriers_W_per_m_K": {"pure": 19.0, "1e17 per cm³": 19.0, "1e18 per cm³": 18.9, "1e19 per cm³": 18.2, "1e20 per cm³": 14.4, "1e21 per cm³": 7.98}, "defects_per_cm3_that_lower_it_by": {"a tenth": 2.8e+19, "half": 5.4e+20}, "with_1e20_defects_per_cm3": {"fall_at_300_K_percent": 24, "added_thermal_resistivity_at_300_K_m_K_per_kW": 17, "conductivity_at_300_K_with_part_of_the_scattering_W_per_m_K": {"the change of mass alone": 17.9, "the change of the bonds alone": 14.7}, "other_conductivities_W_per_m_K": {"along a, at 300 K": {"pure": 14.1, "with_defects": 11.0}, "along b, at 300 K": {"pure": 24.5, "with_defects": 17.8}, "across a and b, at 300 K": {"pure": 18.6, "with_defects": 14.4}, "at 200 K": {"pure": 32.5, "with_defects": 21.4}, "at 400 K": {"pure": 13.6, "with_defects": 11.0}, "at 600 K": {"pure": 8.71, "with_defects": 7.59}, "with boundaries that limit free paths to 20 nm, at 300 K": {"pure": 6.17, "with_defects": 4.97}, "with boundaries that limit free paths to 100 nm, at 300 K": {"pure": 10.2, "with_defects": 7.52}, "with boundaries that limit free paths to 1000 nm, at 300 K": {"pure": 15.0, "with_defects": 10.8}}, "below_which_half_of_the_heat_is_carried_by_relaxation_times_at_300_K": {"frequency_THz": {"pure": 2.3}, "free_path_nm": {"pure": 79}}, "mean_scattering_rates_of_phonons_at_300_K_per_ns": {"1 THz": {"by_the_defects": 0.48, "by_their_mass_alone": 0.058, "by_their_bonds_alone": 0.38, "in_the_pure_crystal": 16}, "1.5 THz": {"by_the_defects": 4.7, "by_their_mass_alone": 0.32, "by_their_bonds_alone": 3.3, "in_the_pure_crystal": 36}, "2 THz": {"by_the_defects": 99, "by_their_mass_alone": 1.4, "by_their_bonds_alone": 68, "in_the_pure_crystal": 63}, "3 THz": {"by_the_defects": 120, "by_their_mass_alone": 15, "by_their_bonds_alone": 98, "in_the_pure_crystal": 130}, "4 THz": {"by_the_defects": 120, "by_their_mass_alone": 20, "by_their_bonds_alone": 120, "in_the_pure_crystal": 210}, "6 THz": {"by_the_defects": 110, "by_their_mass_alone": 14, "by_their_bonds_alone": 110, "in_the_pure_crystal": 320}}}, "lowest_resonance": {"frequency_THz": 2.0}, "the_guest's_neighbours": [{"to": "1 O", "distance_Å": 1.94, "stretching_constant_eV_per_Å2": 8.0}, {"to": "3 Ga", "distance_Å": 2.28, "stretching_constant_eV_per_Å2": 13.0}], "O's_neighbours_in_the_pure_crystal": [{"to": "2 Ga", "distance_Å": 1.84, "stretching_constant_eV_per_Å2": 13.1}, {"to": "1 Ga", "distance_Å": 1.94, "stretching_constant_eV_per_Å2": 6.0}], "principal_stiffnesses_against_moving_that_atom_alone_eV_per_Å2": {"As": [16.2, 22.4, 26.4], "O in the pure crystal": [5.3, 22.5, 25.8]}}, "HSE06": {"mean_conductivity_at_300_K_without_free_carriers_W_per_m_K": {"pure": 16.4, "1e17 per cm³": 16.4, "1e18 per cm³": 16.4, "1e19 per cm³": 15.8, "1e20 per cm³": 12.8, "1e21 per cm³": 7.29}, "defects_per_cm3_that_lower_it_by": {"a tenth": 3.3e+19, "half": 6.5e+20}, "with_1e20_defects_per_cm3": {"fall_at_300_K_percent": 22, "added_thermal_resistivity_at_300_K_m_K_per_kW": 17, "conductivity_at_300_K_with_part_of_the_scattering_W_per_m_K": {"the change of mass alone": 15.6, "the change of the bonds alone": 13.0}, "other_conductivities_W_per_m_K": {"along a, at 300 K": {"pure": 12.1, "with_defects": 9.7}, "along b, at 300 K": {"pure": 20.9, "with_defects": 15.8}, "across a and b, at 300 K": {"pure": 16.3, "with_defects": 12.9}, "at 200 K": {"pure": 27.7, "with_defects": 19.0}, "at 400 K": {"pure": 11.8, "with_defects": 9.81}, "at 600 K": {"pure": 7.61, "with_defects": 6.77}, "with boundaries that limit free paths to 20 nm, at 300 K": {"pure": 5.65, "with_defects": 4.65}, "with boundaries that limit free paths to 100 nm, at 300 K": {"pure": 9.04, "with_defects": 6.91}, "with boundaries that limit free paths to 1000 nm, at 300 K": {"pure": 13.1, "with_defects": 9.76}}, "below_which_half_of_the_heat_is_carried_by_relaxation_times_at_300_K": {"frequency_THz": {"pure": 2.2}, "free_path_nm": {"pure": 74}}, "mean_scattering_rates_of_phonons_at_300_K_per_ns": {"1 THz": {"by_the_defects": 0.55, "by_their_mass_alone": 0.057, "by_their_bonds_alone": 0.46, "in_the_pure_crystal": 21}, "1.5 THz": {"by_the_defects": 5.2, "by_their_mass_alone": 0.31, "by_their_bonds_alone": 4.0, "in_the_pure_crystal": 47}, "2 THz": {"by_the_defects": 100, "by_their_mass_alone": 1.4, "by_their_bonds_alone": 71, "in_the_pure_crystal": 82}, "3 THz": {"by_the_defects": 120, "by_their_mass_alone": 10, "by_their_bonds_alone": 98, "in_the_pure_crystal": 160}, "4 THz": {"by_the_defects": 130, "by_their_mass_alone": 21, "by_their_bonds_alone": 120, "in_the_pure_crystal": 280}, "6 THz": {"by_the_defects": 110, "by_their_mass_alone": 11, "by_their_bonds_alone": 110, "in_the_pure_crystal": 380}}}, "lowest_resonance": {"frequency_THz": 2.0}, "the_guest's_neighbours": [{"to": "1 O", "distance_Å": 1.91, "stretching_constant_eV_per_Å2": 10.6}, {"to": "2 Ga", "distance_Å": 2.27, "stretching_constant_eV_per_Å2": 13.6}, {"to": "1 Ga", "distance_Å": 2.3, "stretching_constant_eV_per_Å2": 12.6}], "O's_neighbours_in_the_pure_crystal": [{"to": "2 Ga", "distance_Å": 1.84, "stretching_constant_eV_per_Å2": 12.7}, {"to": "1 Ga", "distance_Å": 1.94, "stretching_constant_eV_per_Å2": 5.4}], "principal_stiffnesses_against_moving_that_atom_alone_eV_per_Å2": {"As": [19.3, 22.4, 26.5], "O in the pure crystal": [5.7, 21.9, 26.0]}}, "PBEsol": {"mean_conductivity_at_300_K_without_free_carriers_W_per_m_K": {"pure": 17.2, "1e17 per cm³": 17.2, "1e18 per cm³": 17.1, "1e19 per cm³": 16.5, "1e20 per cm³": 13.0, "1e21 per cm³": 7.13}, "defects_per_cm3_that_lower_it_by": {"a tenth": 2.8e+19, "half": 5.3e+20}, "with_1e20_defects_per_cm3": {"fall_at_300_K_percent": 24, "added_thermal_resistivity_at_300_K_m_K_per_kW": 19, "conductivity_at_300_K_with_part_of_the_scattering_W_per_m_K": {"the change of mass alone": 16.2, "the change of the bonds alone": 13.3}, "other_conductivities_W_per_m_K": {"along a, at 300 K": {"pure": 12.5, "with_defects": 9.75}, "along b, at 300 K": {"pure": 22.4, "with_defects": 16.3}, "across a and b, at 300 K": {"pure": 16.8, "with_defects": 12.9}, "at 200 K": {"pure": 29.1, "with_defects": 19.2}, "at 400 K": {"pure": 12.3, "with_defects": 10.0}, "at 600 K": {"pure": 7.93, "with_defects": 6.92}, "with boundaries that limit free paths to 20 nm, at 300 K": {"pure": 5.83, "with_defects": 4.71}, "with boundaries that limit free paths to 100 nm, at 300 K": {"pure": 9.48, "with_defects": 7.03}, "with boundaries that limit free paths to 1000 nm, at 300 K": {"pure": 13.8, "with_defects": 9.95}}, "below_which_half_of_the_heat_is_carried_by_relaxation_times_at_300_K": {"frequency_THz": {"pure": 2.2}, "free_path_nm": {"pure": 72}}, "mean_scattering_rates_of_phonons_at_300_K_per_ns": {"1 THz": {"by_the_defects": 0.69, "by_their_mass_alone": 0.066, "by_their_bonds_alone": 0.54, "in_the_pure_crystal": 18}, "1.5 THz": {"by_the_defects": 8.9, "by_their_mass_alone": 0.37, "by_their_bonds_alone": 5.6, "in_the_pure_crystal": 40}, "2 THz": {"by_the_defects": 72, "by_their_mass_alone": 1.7, "by_their_bonds_alone": 92, "in_the_pure_crystal": 70}, "3 THz": {"by_the_defects": 110, "by_their_mass_alone": 28, "by_their_bonds_alone": 100, "in_the_pure_crystal": 140}, "4 THz": {"by_the_defects": 110, "by_their_mass_alone": 15, "by_their_bonds_alone": 110, "in_the_pure_crystal": 230}, "6 THz": {"by_the_defects": 120, "by_their_mass_alone": 24, "by_their_bonds_alone": 120, "in_the_pure_crystal": 350}}}, "lowest_resonance": {"frequency_THz": 1.8}, "the_guest's_neighbours": [{"to": "1 O", "distance_Å": 1.95, "stretching_constant_eV_per_Å2": 7.8}, {"to": "2 Ga", "distance_Å": 2.28, "stretching_constant_eV_per_Å2": 12.9}, {"to": "1 Ga", "distance_Å": 2.3, "stretching_constant_eV_per_Å2": 12.1}], "O's_neighbours_in_the_pure_crystal": [{"to": "2 Ga", "distance_Å": 1.84, "stretching_constant_eV_per_Å2": 12.2}, {"to": "1 Ga", "distance_Å": 1.94, "stretching_constant_eV_per_Å2": 5.6}], "principal_stiffnesses_against_moving_that_atom_alone_eV_per_Å2": {"As": [15.1, 20.7, 24.9], "O in the pure crystal": [4.6, 20.7, 24.1]}}}, "agreement": "At 300 K, 1e20 of these defects per cm³ lower the mean conductivity by 24% in r²SCAN, 22% in HSE06 and 24% in PBEsol. So the methods agree closely on the added resistivity, whose largest value is 1.10 times the smallest. Beside that of the O that it replaces, the guest's mean stiffness is 21% higher in r²SCAN, 27% higher in HSE06 and 23% higher in PBEsol. In every method the change of the bonds alone scatters more than that of mass. The lowest resonance is at 2.0 THz in r²SCAN, 2.0 THz in HSE06 and 1.8 THz in PBEsol.", "structure": {"host": {"cell_in_Å": {"r²SCAN": {"a": 12.276, "b": 3.047, "c": 5.822, "β": 103.8}, "HSE06": {"a": 12.285, "b": 3.042, "c": 5.807, "β": 103.736}, "PBEsol": {"a": 12.273, "b": 3.049, "c": 5.811, "β": 103.733}}, "sites_in_r²SCAN": [["Ga", "4i", 0.0907, 0.0, 0.295], ["Ga", "4i", 0.3412, 0.0, 0.1853], ["O", "4i", 0.1647, 0.0, 0.6094], ["O", "4i", 0.1733, 0.0, 0.0629], ["O", "4i", 0.4963, 0.0, 0.7561]], "starting_structure": "a measured one from the Crystallography Open Database"}, "the_guest's_place_in_r²SCAN_as_fractions_of_the_cell": [0.51, 0.0, 0.834], "nearby_atoms_in_r²SCAN_in_Å_from_the_guest_with_x_along_a_and_y_in_the_plane_of_a_and_b": [["As", 0.0, 0.0, 0.0], ["O", -0.44, 0.0, 1.89], ["Ga", -1.24, -1.74, -0.78], ["Ga", -1.24, 1.74, -0.78], ["Ga", 2.27, 0.0, -0.32], ["O", 1.8, -1.68, 1.34], ["O", 1.8, 1.68, 1.34], ["O", -2.5, -1.57, 0.61], ["O", -2.5, 1.57, 0.61], ["Ga", 0.46, -1.6, 2.59], ["Ga", 0.45, 1.6, 2.59], ["O", 2.35, -1.61, -1.32], ["O", 2.35, 1.61, -1.32], ["O", -0.06, 3.14, -0.49], ["O", -0.06, -3.14, -0.49], ["O", 0.71, 0.0, -3.12], ["Ga", -2.68, 0.0, 1.95], ["O", -1.6, 1.56, -2.55], ["O", -1.6, -1.57, -2.55]]}, "notes": {"on all the methods": ["These values are for this defect alone, spread at random, with no clusters or precipitates. The higher concentrations may be far more than the crystal can dissolve.", "A charged defect comes with free carriers or with other defects that balance its charge, and their own scattering is left out, as is any heat that carriers conduct. For a shallow dopant, the free carriers can scatter more than the dopant does.", "The charge's pull on the ions is included only within the supercell. In 16 tests in r²SCAN, carrying it on to 11 Å by Coulomb's law typically raised the added resistivity by about 10% (from −4 to +21%), so it's probably a little low here, unless other charges screen that pull. The rates at the lowest frequencies typically rose by half, and at most nearly threefold, while some others fell. In 56 more tests it moved the lowest resonance by over 10% in about a tenth, and at most by a factor of two.", "Spin–orbit coupling is left out.", "In r²SCAN, the added resistivity at 1e20 per cm³ changes by 3.5% without the finest mesh of wavevectors, by relaxation times, and by 2.9% if the second neighbours' own force constants come from the strain alone.", "One of the pure crystal's shear moduli can be found from its long waves in two ways, which elasticity requires to agree. As speeds of sound, they differ by 8% in r²SCAN, probably from errors in the supercell's most distant force constants. ", "The pure crystal's own force constants and scattering rates were calculated once beforehand, in 1,291 core-hours, which the runs below leave out.", "VASP prints its BRMIX warning once in a charged cell's first, rough run, since that starts from neutral atoms' density. That one is harmless."]}, "run_times": ["r²SCAN relaxation in VASP, 2 runs (90 atoms): 350 to 1,609 s each on 16 vCPUs (AMD EPYC).", "r²SCAN force constants in VASP, 7 runs (90 atoms): 1,445 to 2,345 s each on 16 vCPUs (AMD EPYC, Intel Xeon).", "the change in the force constants, and the supercell's stability, 4 runs: 2 s each on 4 vCPUs (AMD EPYC, Intel Xeon).", "r²SCAN relaxation in VASP, 2 runs (160 atoms): 826 to 1,655 s each on 32 vCPUs (AMD EPYC, Intel Xeon).", "r²SCAN force constants in VASP, 9 runs (160 atoms): 2,175 to 5,135 s each on 32 vCPUs (AMD EPYC, Intel Xeon).", "the T-matrix, and the Boltzmann equation in phono3py, 3 runs: 109 to 262 s each on 16 vCPUs (AMD EPYC, Intel Xeon).", "the scattering's phase shifts, for any resonances, 3 runs: 68 to 76 s each on 16 vCPUs (AMD EPYC, Intel Xeon).", "HSE06 relaxation in VASP, 2 runs (90 atoms): 1,208 to 3,066 s each on 32 vCPUs (AMD EPYC, Intel Xeon).", "HSE06 force constants in VASP, 9 runs (90 atoms): 2,572 to 3,637 s each on 32 vCPUs (AMD EPYC, Intel Xeon).", "PBEsol relaxation in VASP (90 atoms): 640 s on 16 vCPUs (AMD EPYC).", "PBEsol force constants in VASP, 2 runs (90 atoms): 1,024 to 3,106 s each on 16 vCPUs (AMD EPYC, Intel Xeon)."]}